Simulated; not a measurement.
{"formula": "KSbBrF3", "space_group": "P-1", "property": "refractive index and optical absorption", "method": {"name": "r²SCAN by independent particles, moved to HSE06's gap, without excitons, local fields, phonons or spin–orbit coupling", "program": "dft", "known_error": "In our tests on 54 crystals with direct gaps over 1.2 eV, it missed the refractive index measured below the gap by 3% on average, while Abbe numbers were about a quarter too high, and absorption near the edge was often only half the measured."}, "notes": ["Local fields, which are strong in a molecule or a molecular ion, would lower the index most along its bonds, and can halve the birefringence. If p, d or f levels of Sb form a band edge, spin–orbit coupling mixes them, which can shrink the spread between polarisations.", "The onsets rest on HSE06's gap, which is too narrow in such halides, and leave out excitons, which lower a real edge and so take back part of that error. In our tests on five, that gap lay from 1.5 eV under the measured edge of absorption to 0.3 above it.", "Coordinates of k are in the reciprocal axes of the conventional cell.", "The remaining notes are on the crystal's structure and ground state.", "The gap of a halide in r²SCAN is typically 25 to 35% too narrow, by our tests."], "caution": "Some of these results are doubtful; see the notes after them.", "values": {"refractive_index_at_long_wavelengths": 1.78, "electronic_permittivity": 3.17, "refractive_index_at_589_nm": 1.83, "refractive_index_at_589_nm_by_polarisation": {"at 52° from a": 1.7, "at 35° from b": 1.87, "at 40° from a": 1.91}, "birefringence_at_long_wavelengths": 0.172, "birefringence_at_589_nm": 0.202, "abbe_number": 23, "onset_of_direct_absorption_at_1_per_μm_eV": 4.87, "onset_above_band_gap_eV": 0.17, "onset_of_direct_absorption_at_10_per_μm_eV": 4.99, "direct_absorption_at_589_nm_per_μm": 0, "efficiency_of_an_ideal_solar_cell_0.5_μm_thick_by_direct_absorption_percent": 0.0}, "structure": {"cell": {"a": 4.372, "b": 7.451, "c": 8.77, "alpha": 109.24, "beta": 100.47, "gamma": 104.58}, "sites": [["K", "2i", 0.0204, 0.1964, 0.3579], ["Sb", "2i", 0.3037, 0.6686, 0.2112], ["Br", "2i", 0.4344, 0.2688, 0.0791], ["F", "2i", 0.2144, 0.2456, 0.6896], ["F", "2i", 0.2961, 0.6219, 0.421], ["F", "2i", 0.3999, 0.9618, 0.3206]], "relaxed_in": "r²SCAN", "starting_structure": "a calculated one from the Open Quantum Materials Database"}, "ground_state": {"method": "r²SCAN", "program": "dft", "energy_above_hull_meV_per_atom": 0, "magnetic_order": "none"}, "notes_on_the_results": {"notes": ["Every transition is moved up by 0.59 eV, which makes the least direct gap 4.87 eV, as in HSE06. The band gap in HSE06 is 4.70 eV, and without phonons nothing is absorbed between the two.", "The transition across r²SCAN's least direct gap, at the zone-boundary point k = (0, 0.5, −0.5), is allowed: its Kane energy 2|p|²/m is 1.85 eV, as a mean over polarisations.", "Some polarisation reaches 1 per μm at 4.87 eV, and at 5.18 eV all of them do, a spread of 0.31 eV. The first polarisation lies at 20° from b and the last at 43° from c, 89° apart.", "Up to 12 eV, the mean ε₂, smoothed by 0.1 eV, has peaks of 6.4 at 6.1 eV, 2.1 at 8.9 eV and 2.9 at 10.3 eV.", "Spin–orbit coupling, which is left out, narrows the least direct gap by 0.10 eV, and may move the onsets by as much."]}, "run_times": {"this_property": ["HSE06 single point with band energies (12 atoms, 24 k-points, bands at 7 k-points): 12 s on 16 vCPUs (AMD EPYC).", "r²SCAN single point with independent-particle optics (12 atoms, 84 k-points, 100 bands, k·p interpolation between the k-points): 77 s on 4 vCPUs (AMD EPYC).", "r²SCAN single point with independent-particle optics (12 atoms, 84 k-points, 1 k-point for the optics, 26 empty bands): 31 s on 4 vCPUs (AMD EPYC).", "Together these used 10 vCPU-minutes."]}}